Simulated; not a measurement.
{"formula": "V5B2S", "space_group": "I4/mcm", "property": "optical response and colour of a metal", "method": {"name": "r²SCAN", "program": "dft", "known_error": "In our tests on 21 metals, its reflectance near 633 nm missed the measured one by 4 percentage points in the median, but by 19 to 28 in copper, TiN and AuAl₂, and in an earlier test by 38 in VN."}, "notes": ["The spectrum is that of independent particles, without local fields or spin–orbit coupling. The free electrons' damping isn't calculated, but taken as 0.1 eV. The transitions between bands are smeared by 0.1 eV, and their lifetimes, which would smooth peaks and dips, are left out.", "A reflectance is a flat surface's at normal incidence, and the colour is that of its mirror reflection in daylight. They and ε are means over polarisations. The film is free-standing and has that mean ε, and the sunlight is AM1.5G. The sphere is far smaller than the wavelength, and a value for a range is a mean over photon energy.", "The lowest plasmon is taken as the first energy at which ε₁ rises through zero with an ε₂ under 2, or under 5 if that zero is sharp. The strongest peak of energy loss can lie far higher. Over 8 eV ε₁ often grazes zero, so the plasmon can be many eV wide, and another zero could have counted. Its energy hasn't been tested against measurement."], "structure": {"cell": {"a": 5.682, "c": 10.5}, "sites": [["V", "4c", 0, 0, 0], ["V", "16l", 0.169, 0.669, 0.1409], ["B", "8h", 0.3843, 0.8843, 0], ["S", "4a", 0, 0, 0.25]], "relaxed_in": "r²SCAN", "starting_structure": "a guess, made by putting other elements into another crystal's structure, and relaxing or resizing it with learned potentials"}, "values": {"unscreened_plasma_energy_of_free_electrons_eV": 4.13, "least_unscreened_plasma_energy_over_polarisations_eV": 3.88, "polarisation_of_plasmon_and_onset": "along c", "lowest_plasmon_eV": 22.83, "interband_onset_eV": null, "reflectance_percent": {"450 nm": 53, "550 nm": 55, "633 nm": 55, "650 nm": 55}, "permittivity_at_633_nm": {"ε1": 2.5, "ε2": 25}, "interband_ε2": {"0.5 eV": 68, "0.75 eV": 48, "1 eV": 37, "1.25 eV": 32, "1.5 eV": 27, "2 eV": 24, "3 eV": 17, "5 eV": 12}, "colour_CIELAB": {"L*": 79, "a*": 0, "b*": 2, "C*": 2}, "sunlight_absorbed_by_an_opaque_piece_percent": 41, "daylight_through_a_10_nm_film_percent": 19, "width_of_hyperbolic_range_eV": 0.0, "absorption_of_a_small_sphere_in_water_um2_per_um3": {"400 to 700 nm": 12, "700 to 1350 nm": 4.8}, "mean_interband_ε2_from_800_to_2500_nm": 41}, "ground_state": {"method": "r²SCAN", "program": "dft", "energy_above_hull_meV_per_atom": 0, "magnetic_order": "none"}, "notes_on_the_results": {"notes": ["The free electrons' plasma energy is 4.13 eV (3.9 across c and 4.6 along c). The plasmon is given for light polarised along c, where the crystal conducts best. That polarisation's ε₁ first rises through zero at 1.51 eV, but with an ε₂ of 23 that is too damped to count as a plasmon. The lowest zero that is sharp, or has little loss, is the plasmon at 22.83 eV.", "For light polarised along c, the ε₂ of the transitions between bands is already over 1 at 0.3 eV, the lowest energy that is looked at, so no onset is given. A clear window, in which it stays under 1 just above the plasmon, is looked for only where the plasmon lies under 5 eV.", "The absorption of a small sphere of it in water has no strong, clear peak between 0.5 and 5 eV, but rises to 43 μm² per μm³ by 5 eV. The sphere's plasmon needs ε₁ near −3.5 and a small ε₂.", "From 2.26 eV to 2.90 eV, ε₁ is negative for one polarisation and positive for another, and that is the widest of several such stretches. But to count as hyperbolic it has to be larger in size than ε₂ in both, and no such range is 0.05 eV wide. Within that stretch it comes nearest at 2.36 eV, where ε is 1.5 + 21i across c and −1.4 + 22i along c."]}, "run_times": {"this_property": ["r²SCAN single point with independent-particle optics (16 atoms, 392 k-points, 196-point k-mesh for the optics, 189 bands, k·p interpolation between the k-points): 1.9 min on 4 vCPUs (AMD EPYC)."]}}